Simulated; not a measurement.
{"material": "Pm-3m ZrRh₃(110) on Pm-3m TiRe(110)", "family": "joints between two conductors", "design": {"substrate": "TiRe", "film": "ZrRh3", "fit": 1}, "method": "One abrupt interface between two stoichiometric slabs in vacuum, at 0 K, with the film strained to the substrate. Indices are on the axes of each space group's standard setting. Each crystal was relaxed beforehand in r²SCAN+rVV10 in VASP. The learned potential PET-MAD ranked its faces and endings, and with D3 chose the arrangement, and but for magnetic metals and some other magnets set the film's thinning and inner displacements and each slab's far face, which DFT holds as they are. r²SCAN+rVV10 in our DFT code (PAW, 480 eV, dipole correction) relaxed up to 6 Å on each side of the interface, and the same atoms of each slab alone, for up to three pairs of endings. The values are those of the pair with the highest work of separation less the cost of its two cuts, which is the potential's less what the bare slabs gain in DFT.", "check_against_measurements": {"summary": "The works were compared with published values for 30 pairs. The 6 pairs of solid elements, whose values rest on estimated surface energies, were 0.27 J/m² off (root mean square), but the 24 of a metal on a carbide, nitride or boride, mostly measured as liquid drops and then raised by 28% (the median by which the solid metals' calculated surface energies exceed their liquids' measured surface tensions), were 1.3 J/m² too high on average, and their differences hardly beat predicting none (1.15 against 1.26 J/m²). The work functions of 41 faces, nearly all of elements, were 0.31 eV off, and 0.11 eV too low on average. Works between other compounds, and the distance, are unchecked. About a fifth of the library was added after this comparison: most of its magnets, ordered alloys and semimetals, every crystal of over 24 atoms, and those with Pr, Nd or a noble gas.", "properties": {"work of separation": {"bar": "missed, with an error in a change of 1.18 J/m², against a bar of 0.45 and 1.44 for predicting no change", "least_change_taken_as_resolved": "1.45 J/m²"}, "contact potential": {"bar": "missed, with an error in a change of 0.41 eV, against a bar of 0.30 and 0.82 for predicting no change", "least_change_taken_as_resolved": "0.45 eV"}}}, "warnings": ["Nothing tests how far the two crystals would react in time, or whether this interface could be grown. Other faces, endings or oxygen contents can give very different values."], "substrate": {"formula": "TiRe", "space_group": "Pm-3m", "lattice_lengths_A": [3.097, 3.097, 3.097], "face": "(110)", "cells_in_the_ending": 1, "outer_planes_before_relaxing": "TiRe, TiRe at 2.2 Å", "on_the_relaxed_bare_face": "each element's outermost atom lies at a depth of 0.0 Å for Re and 0.0 Å for Ti", "bare_work_function_eV": 4.78}, "film": {"formula": "ZrRh3", "space_group": "Pm-3m", "lattice_lengths_A": [3.922, 3.922, 3.922], "face": "(110)", "cells_in_the_ending": 1, "outer_planes_before_relaxing": "Rh₂, ZrRh at 1.4 Å, Rh₂ at 2.8 Å", "on_the_relaxed_bare_face": "each element's outermost atom lies at a depth of 0.0 Å for Rh and 1.3 Å for Zr", "note": "The lattice lengths are the unstrained crystal's, and the bare levels the strained film's.", "bare_work_function_eV": 4.46}, "fit": "2 cells of ZrRh₃(110) on 3 of TiRe(110), with [1-10] along [1-11], in 40.7 Å² and 76 atoms; the film is strained by −3.3% and −3.3% in the plane and +2.8% along its normal", "values": {"work_of_separation_J_per_m2": 5.11, "shortest_distance_across_A": 2.4, "contact_potential_eV": -0.32}, "standard_errors": {}, "definitions": {"work_of_separation_J_per_m2": "The energy to part the interface into two relaxed slabs, with the film still strained.", "shortest_distance_across_A": "The shortest distance between an atom of the substrate and one of the film.", "contact_potential_eV": "The film's work function less the substrate's, on the bare faces that join."}, "search": ["the learned potential PET-MAD, with D3's dispersion, relaxed 32 placings of 2 pairs of endings, and has a work of separation of 5.78 J/m² for this one", "TiRe ends, before relaxing and in one cell of its face, in TiRe, TiRe at 2.2 Å", "ZrRh₃ ends, before relaxing and in one cell of its face, in Rh₂, ZrRh at 1.4 Å, Rh₂ at 2.8 Å"], "other_endings": ["in the same DFT with ZrRh₃ ending in ZrRh, Rh₂ at 1.4 Å, ZrRh at 2.8 Å, which ranks 1.13 J/m² behind: contact potential −0.86 eV and work of separation 3.97 J/m², with a bare work function of 3.92 eV for ZrRh₃ and Rh–Ti nearest across (its joined cell's furthest atom, of Re, moved 0.26 Å)"], "bonding": "shortest distance across 2.40 Å (Rh–Ti, the film's atom first); contacts within 1.17 times their covalent radii and 0.7 Å of both atoms' shortest: Rh–Ti 19.7 per nm² at 2.40–3.00 Å, Rh–Re 19.7 per nm² at 2.43–3.03 Å", "structure": {"cell_A": [[3.097, 4.38, 0.0], [-6.194, 4.38, 0.0], [0.0, 0.0, 40.32]], "symbols": "Ti Re Ti Re Ti Re Ti Re Ti Re Ti Re Ti Re Ti Re Ti Re Ti Re Ti Re Ti Re Ti Re Ti Re Ti Re Ti Re Ti Re Ti Re Zr Rh Rh Rh Zr Rh Rh Rh Zr Rh Rh Rh Zr Rh Rh Rh Zr Rh Rh Rh Zr Rh Rh Rh Zr Rh Rh Rh Zr Rh Rh Rh Zr Rh Rh Rh Zr Rh Rh Rh", "substrate_atoms": 36, "positions_from_the_learned_potential_A": [[-3.1, 6.57, 7.35], [-1.55, 4.37, 7.42], [-3.09, 4.38, 9.54], [-1.55, 6.57, 9.48], [-3.1, 6.57, 11.69], [-1.55, 4.38, 11.7], [-3.09, 4.37, 13.88], [-1.54, 6.57, 13.86], [-3.1, 6.57, 15.97], [-1.55, 4.37, 16.11], [-3.19, 4.31, 18.2], [-1.72, 6.5, 18.19], [0.0, 2.19, 7.35], [-4.64, 4.37, 7.42], [-3.09, 8.76, 9.54], [-4.64, 6.57, 9.48], [-0.0, 2.19, 11.69], [-4.64, 4.38, 11.7], [-0.01, 0.01, 13.88], [1.54, 2.19, 13.86], [-0.0, 2.21, 16.07], [-4.65, 4.38, 16.04], [-6.09, 4.46, 18.2], [-4.47, 6.64, 18.19], [0.0, 6.57, 7.35], [1.55, 4.37, 7.42], [0.0, 4.38, 9.54], [-1.55, 2.19, 9.48], [-0.0, 6.57, 11.69], [1.55, 4.38, 11.7], [0.0, 4.38, 13.9], [-1.55, 2.19, 13.88], [0.0, 6.55, 16.07], [1.55, 4.39, 16.11], [0.0, 4.38, 18.36], [-1.55, 2.19, 18.3], [0.0, 4.37, 32.9], [-1.55, 2.18, 32.97], [-0.77, 6.56, 31.64], [-2.33, 4.37, 31.64], [-1.55, 2.18, 30.18], [-0.0, 4.37, 30.22], [-2.32, 4.38, 28.77], [-0.78, 6.56, 28.77], [-0.0, 4.37, 27.36], [-1.55, 2.18, 27.36], [-0.77, 6.56, 25.93], [-2.32, 4.37, 25.93], [-1.55, 2.19, 24.53], [-0.0, 4.38, 24.54], [-2.45, 4.46, 23.02], [-0.91, 6.66, 23.0], [0.0, 4.38, 21.97], [-1.55, 2.19, 21.94], [-0.39, 6.49, 20.23], [-1.94, 4.21, 20.25], [-3.1, 6.56, 32.9], [-4.65, 4.37, 32.97], [2.32, 4.37, 31.64], [0.77, 2.18, 31.64], [-4.65, 4.37, 30.18], [-3.1, 6.56, 30.22], [0.78, 2.19, 28.77], [2.32, 4.37, 28.77], [-3.1, 6.56, 27.36], [-4.65, 4.37, 27.36], [2.32, 4.37, 25.93], [0.77, 2.18, 25.93], [-4.65, 4.37, 24.56], [-3.1, 6.56, 24.52], [0.91, 2.08, 23.0], [2.45, 4.29, 23.03], [-3.1, 6.57, 21.22], [-4.65, 4.37, 21.2], [1.94, 4.55, 20.24], [0.4, 2.26, 20.23]], "relaxed_positions_A": [[-3.1, 6.57, 7.35], [-1.55, 4.37, 7.42], [-3.09, 4.38, 9.54], [-1.55, 6.57, 9.48], [-3.1, 6.57, 11.69], [-1.55, 4.38, 11.7], [-3.09, 4.37, 13.88], [-1.54, 6.57, 13.87], [-3.1, 6.57, 15.98], [-1.55, 4.36, 16.11], [-3.19, 4.3, 18.19], [-1.71, 6.48, 18.22], [0.0, 2.19, 7.35], [-4.64, 4.37, 7.42], [-3.09, 8.76, 9.54], [-4.64, 6.57, 9.48], [-0.0, 2.19, 11.69], [-4.64, 4.38, 11.7], [-0.0, 0.01, 13.88], [1.54, 2.19, 13.87], [-0.01, 2.22, 16.08], [-4.65, 4.38, 16.05], [-6.1, 4.46, 18.19], [-4.48, 6.66, 18.22], [0.0, 6.57, 7.35], [1.55, 4.37, 7.42], [0.0, 4.38, 9.54], [-1.55, 2.19, 9.48], [-0.0, 6.57, 11.69], [1.55, 4.38, 11.7], [-0.0, 4.38, 13.89], [-1.55, 2.19, 13.89], [0.01, 6.54, 16.08], [1.55, 4.39, 16.11], [-0.0, 4.38, 18.36], [-1.55, 2.19, 18.36], [0.0, 4.37, 32.94], [-1.55, 2.18, 33.01], [-0.77, 6.57, 31.67], [-2.33, 4.37, 31.67], [-1.55, 2.19, 30.21], [0.0, 4.38, 30.25], [-2.32, 4.38, 28.8], [-0.78, 6.56, 28.8], [0.0, 4.38, 27.39], [-1.55, 2.19, 27.39], [-0.77, 6.57, 25.96], [-2.32, 4.38, 25.96], [-1.55, 2.19, 24.54], [0.0, 4.38, 24.58], [-2.43, 4.45, 23.07], [-0.88, 6.64, 23.07], [0.0, 4.38, 21.96], [-1.55, 2.19, 21.9], [-0.45, 6.57, 20.3], [-1.97, 4.26, 20.26], [-3.09, 6.56, 32.94], [-4.65, 4.37, 33.01], [2.33, 4.38, 31.67], [0.77, 2.18, 31.67], [-4.64, 4.38, 30.21], [-3.1, 6.57, 30.25], [0.78, 2.19, 28.8], [2.32, 4.37, 28.8], [-3.1, 6.57, 27.39], [-4.64, 4.38, 27.39], [2.32, 4.38, 25.96], [0.77, 2.19, 25.96], [-4.64, 4.38, 24.6], [-3.1, 6.57, 24.53], [0.88, 2.12, 23.07], [2.43, 4.3, 23.07], [-3.1, 6.57, 21.3], [-4.64, 4.38, 21.34], [1.97, 4.5, 20.26], [0.45, 2.18, 20.3]], "largest_force_eV_per_A": 0.054}, "run_times": ["structure search with the learned potential PET-MAD and D3 (76 atoms): 225 s on 16 vCPUs (AMD EPYC).", "r²SCAN+rVV10 relaxation of a slab in our DFT code, 5 runs (36 to 76 atoms): 37 to 148 s each on 16 vCPUs (AMD EPYC).", "r²SCAN+rVV10 single point of a slab in our DFT code, 5 runs (36 to 76 atoms): 22 to 134 s each on 16 vCPUs (AMD EPYC)."]}